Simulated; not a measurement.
{"formula": "Ba3VO5", "space_group": "P4/ncc", "property": "phonon spectrum", "method": {"name": "harmonic phonons by finite displacements in r²SCAN+U", "program": "Our DFT code for the forces and phonopy 4.13 for the interpolation, with our own scripts for the force constants and sums", "known_error": "In our tests of r²SCAN, 11 of 136 crystals with a measured structure had an imaginary mode, and in 7 crystals whose lowest mode was at 20i to 73i cm⁻¹, VASP's lay within 9 cm⁻¹ of it."}, "notes": ["The force constants are from frozen waves at 6 distinct wavevectors, on a superlattice that is at least 14 Å across.", "The LO–TO splitting is from Born charges and ε∞ found by perturbation theory in our DFT code with PBEsol+U, on the crystal as relaxed in PBEsol+U, with a U of 2.4 eV on V, so the longitudinal modes and the highest frequency are less sure than the rest.", "The zone's boundary is listed only where a wave doubles the cell.", "The dispersion's lines are in the reciprocal axes of the conventional cell, and run from Γ up to the wave that doubles the primitive cell. A point with * is interpolated, which is least sure for the lowest branches, and can make a real mode imaginary. At ζ = 0 the longitudinal modes have their shift for that direction. Only the lowest and the highest modes are listed, and … stands for the rest.", "A negative frequency is an imaginary one.", "The remaining notes are on the crystal's structure and ground state.", "r²SCAN+U can choose the wrong magnetic order, or give one to a crystal that really has none.", "A U can give moments to a compound with one d electron that really has none, as it does the metal SrVO₃, and VO₂, whose ions really pair."], "caution": "Some of these results are doubtful; see the notes after them.", "values": {"has_imaginary_modes": true, "most_imaginary_frequency_cm-1": -51, "most_imaginary_at": "M", "highest_frequency_cm-1": 813, "optical_frequencies_at_gamma_cm-1": [-41, 51, 52, 52, 55, 55, 57, 57, 63, 63, 67, 67, 68, 71, 71, 76, 82, 82, 88, 93, 94, 94, 98, 102, 106, 106, 106, 108, 110, 113, 113, 115, 115, 115, 119, 122, 124, 124, 124, 124, 125, 129, 132, 132, 133, 133, 137, 137, 137, 142, 155, 163, 167, 167, 168, 168, 177, 181, 185, 191, 214, 228, 228, 228, 228, 233, 236, 262, 262, 274, 280, 280, 290, 290, 292, 300, 300, 307, 310, 337, 337, 345, 345, 346, 349, 360, 366, 378, 393, 612, 612, 630, 630, 642, 642, 662, 662, 738, 740, 740, 760, 760, 762, 768, 813], "frequencies_at_zone_boundary_cm-1": {"M": [-51, -51, 40, 40, 55, 55, 59, 59, 66, 66, 69, 69, 71, 71, 78, 78, 81, 81, 82, 82, 86, 86, 90, 90, 97, 97, 102, 102, 103, 103, 110, 110, 110, 110, 111, 111, 118, 118, 120, 120, 121, 121, 129, 129, 132, 132, 136, 136, 138, 138, 148, 148, 156, 156, 172, 172, 173, 173, 174, 174, 177, 177, 191, 191, 204, 204, 242, 242, 248, 248, 256, 256, 279, 279, 292, 292, 298, 298, 302, 302, 323, 323, 326, 326, 338, 338, 359, 359, 361, 361, 406, 406, 611, 611, 637, 637, 653, 653, 689, 689, 738, 738, 751, 751, 761, 761, 779, 779], "A": [-22, -22, -22, -22, 55, 55, 55, 55, 68, 68, 68, 68, 75, 75, 75, 75, 79, 79, 79, 79, 93, 93, 93, 93, 102, 102, 102, 102, 107, 107, 107, 107, 107, 107, 107, 107, 116, 116, 116, 116, 126, 126, 126, 126, 135, 135, 135, 135, 141, 141, 141, 141, 164, 164, 164, 164, 174, 174, 174, 174, 175, 175, 175, 175, 240, 240, 240, 240, 245, 245, 245, 245, 289, 289, 289, 289, 296, 296, 296, 296, 332, 332, 332, 332, 340, 340, 340, 340, 385, 385, 385, 385, 620, 620, 620, 620, 675, 675, 675, 675, 747, 747, 747, 747, 768, 768, 768, 768], "X": [12, 12, 40, 40, 46, 46, 52, 52, 61, 61, 67, 67, 73, 73, 74, 74, 78, 78, 83, 83, 92, 92, 94, 94, 96, 96, 100, 100, 102, 102, 103, 103, 108, 108, 109, 109, 117, 117, 123, 123, 125, 125, 132, 132, 136, 136, 140, 140, 144, 144, 145, 145, 148, 148, 156, 156, 164, 164, 177, 177, 184, 184, 191, 191, 216, 216, 260, 260, 262, 262, 270, 270, 279, 279, 286, 286, 293, 293, 296, 296, 321, 321, 343, 343, 343, 343, 353, 353, 362, 362, 373, 373, 622, 622, 630, 630, 654, 654, 691, 691, 739, 739, 761, 761, 765, 765, 770, 770], "Z": [31, 31, 36, 36, 36, 36, 56, 56, 56, 56, 60, 60, 63, 63, 69, 69, 69, 69, 80, 80, 84, 84, 88, 88, 88, 88, 104, 104, 105, 105, 112, 112, 112, 112, 116, 116, 116, 116, 119, 119, 127, 127, 128, 128, 128, 128, 135, 135, 136, 136, 136, 136, 143, 143, 168, 168, 168, 168, 186, 186, 188, 188, 208, 208, 228, 228, 228, 228, 268, 268, 268, 268, 271, 271, 297, 297, 297, 297, 298, 298, 300, 300, 342, 342, 342, 342, 348, 348, 371, 371, 381, 381, 618, 618, 618, 618, 655, 655, 655, 655, 740, 740, 761, 761, 764, 764, 812, 812], "R": [34, 34, 34, 34, 48, 48, 48, 48, 63, 63, 63, 63, 69, 69, 69, 69, 80, 80, 80, 80, 92, 92, 92, 92, 94, 94, 94, 94, 104, 104, 104, 104, 112, 112, 112, 112, 120, 120, 120, 120, 129, 129, 129, 129, 137, 137, 137, 137, 145, 145, 145, 145, 153, 153, 153, 153, 168, 168, 168, 168, 187, 187, 187, 187, 245, 245, 245, 245, 268, 268, 268, 268, 282, 282, 282, 282, 295, 295, 295, 295, 332, 332, 332, 332, 344, 344, 344, 344, 370, 370, 370, 370, 625, 625, 625, 625, 668, 668, 668, 668, 759, 759, 759, 759, 763, 763, 763, 763]}, "dispersion_cm-1": {"(ζ, 0, 0)": {"ζ = 0": [-41, 0, 0, 0, 51, 52, 52, 55, 55, 57, 57, 63, 63, 67, 67, 68, 71, 73, 76, 82, 82, 88, "…", 760, 760, 762, 768, 813], "ζ = 1/4*": [-38, 20, 31, 39, 48, 49, 52, 53, 60, 60, 61, 65, 67, 68, 69, "…", 748, 760, 762, 762, 767, 798], "ζ = 1/2": [12, 12, 40, 40, 46, 46, 53, 53, 61, 61, 67, 67, 73, 73, 74, 74, 78, 78, 83, 83, 92, 92, 94, 94, 96, 96, 100, 100, 102, 102, "…", 691, 691, 739, 739, 761, 761, 765, 765, 770, 770]}, "(ζ, ζ, 0)": {"ζ = 0": [-41, 0, 0, 0, 51, 52, 52, 55, 55, 57, 57, 63, 63, 67, 67, 68, 71, 73, 76, 82, 82, 88, "…", 760, 760, 762, 768, 813], "ζ = 1/4*": [-32, 0, 36, 45, 46, 46, 46, 58, 58, 62, 67, 70, 70, 71, 72, "…", 760, 761, 764, 768, 790], "ζ = 1/2": [-51, -51, 40, 40, 55, 55, 59, 59, 66, 66, 69, 69, 71, 71, 78, 78, 81, 81, 82, 82, 86, 86, 90, 90, 97, 97, 102, 102, 103, 103, "…", 689, 689, 739, 739, 751, 751, 761, 761, 779, 779]}, "(0, 0, ζ)": {"ζ = 0": [-41, 0, 0, 0, 51, 52, 52, 55, 55, 57, 57, 63, 63, 67, 67, 68, 71, 71, 76, 82, 82, 88, 93, "…", 760, 762, 768, 805, 813], "ζ = 1/4*": [-31, 20, 20, 32, 48, 48, 54, 55, 55, 57, 57, 63, 63, 63, 68, 68, 70, 70, 77, 84, 84, 84, "…", 762, 762, 767, 808, 814], "ζ = 1/2": [31, 31, 36, 36, 36, 36, 56, 56, 56, 56, 60, 60, 63, 63, 69, 69, 69, 69, 80, 80, 84, 84, 88, 88, 88, 88, 104, 104, 105, 105, 112, 112, 112, 112, 116, 116, 116, 116, 119, 119, 127, 127, "…", 655, 655, 655, 655, 740, 740, 761, 761, 764, 764, 812, 812]}}, "density_of_states": {"bin_width_cm-1": 50, "percent_of_modes": [4, 20, 23, 10, 4, 9, 8, 5, 0, 0, 0, 0, 4, 3, 2, 5, 0], "percent_imaginary": 0.8}, "mean_frequency_cm-1": null, "zero_point_energy_meV_per_atom": null, "vibrational_entropy_J_per_K_mol_atoms": null, "isochoric_heat_capacity_J_per_K_mol_atoms": null}, "structure": {"origin_choice": 2, "cell": {"a": 7.287, "c": 11.93}, "sites": [["Ba", "4c", 0.25, 0.25, -0.0037], ["Ba", "8f", 0.0685, 0.9315, 0.25], ["V", "4b", 0.75, 0.25, 0], ["O", "4c", 0.25, 0.25, 0.2778], ["O", "16g", 0.0992, 0.6327, 0.4056]], "relaxed_in": "r²SCAN+U (U = 1 eV on V)", "starting_structure": "a guess, made by putting other elements into another crystal's structure, and relaxing or resizing it with learned potentials"}, "ground_state": {"method": "r²SCAN+U", "program": "our DFT code", "energy_above_hull_meV_per_atom": 0, "magnetic_order": "antiferromagnetic", "kind_of_order_is_decided_in_this_method": false}, "notes_on_the_results": {"notes": ["Those differ slightly, which adds to the error of any difference between the runs, and can by itself fail a check.", "There are imaginary modes at 3 of the 6 wavevectors that were calculated. The lowest calculated mode is 51i cm⁻¹ at M. It has 80% of its kinetic energy on O and 20% on Ba, and moves the atoms mostly perpendicular to c. O moves furthest. So the crystal would distort at 0 K, unless zero-point motion prevents it. Heat can make such a structure stable, which harmonic phonons can't show.", "The optical frequencies at Γ are without the shift of the longitudinal modes, which takes none above the highest.", "The sums over the modes don't count as values, since they need every mode to be real. With every imaginary mode, which is 0.8% of all, taken as a real one of the same size, the sums over the zone give a mean frequency of 247 cm⁻¹, a zero-point energy of 46.0 meV per atom, and at 298 K an entropy of 31.2 and a heat capacity of 21.3 J/(K·mol of atoms). The lowest gap in the spectrum runs from 406 to 611 cm⁻¹.", "The forces are those of its calculated antiferromagnetic order at 0 K.", "The remaining notes are on the crystal's structure and ground state.", "The magnetic order is undecided, since the lowest states are too close to rank with confidence.", "The gap depends on the order: in r²SCAN+U and on the same k-points, another state, with a net moment of 0.5 μB per formula unit, has a gap that is 0.08 eV narrower."]}, "run_times": {"this_property": ["Our DFT code, r²SCAN+U single point, 68 runs (spin-polarised): from 45 s (36 atoms, 64 k-points) to 4.5 min (72 atoms, 32 k-points) on 16 vCPUs (AMD EPYC), summing to 3.6 h.", "Our DFT code, PBEsol+U single point (36 atoms, 16 k-points, spin-polarised): 83 s on 4 vCPUs (AMD EPYC).", "Our DFT code, PBEsol+U search for the lowest filling of the orbitals (36 atoms, 4 k-points, spin-polarised, light settings): 1.8 min on 4 vCPUs (AMD EPYC).", "Our DFT code, PBEsol+U single point (36 atoms, 16 k-points, spin-polarised): 20 s on 4 vCPUs (AMD EPYC).", "Our DFT code, PBEsol+U single point (36 atoms, 64 k-points, spin-polarised): 19 s on 16 vCPUs (AMD EPYC).", "Our DFT code, PBEsol+U relaxation (36 atoms, 16 k-points, spin-polarised, 6 steps): 22 s on 16 vCPUs (AMD EPYC).", "Our DFT code, PBEsol+U single point with band energies, 3 runs (36 atoms, 64 k-points, spin-polarised): from 22 s (bands at 6 k-points) to 44 s (bands at 50 k-points) on 16 vCPUs (AMD EPYC), summing to 99 s.", "Our DFT code, PBEsol+U DFPT permittivity and Born charges with their ground state (36 atoms, 36 k-points, further k-points of its own for the field's response, spin-polarised): 1.9 min on 16 vCPUs (AMD EPYC).", "phonopy, phonon spectrum and thermal properties from given force constants (36 atoms): 6 s on 4 vCPUs (AMD EPYC).", "phonopy, phonon density of states from given force constants (36 atoms): 2 s on 4 vCPUs (AMD EPYC).", "phonopy, phonon dispersion from given force constants (36 atoms): 2 s on 4 vCPUs (AMD EPYC).", "Together these used 59 vCPU-hours."]}}